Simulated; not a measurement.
{"formula": "Fe4RhPd", "space_group": "F-43m", "property": "electric field gradients and quadrupole couplings", "method": {"name": "r²SCAN", "program": "dft", "known_error": "In our tests on 74 crystals, none a known magnet or with a U, 83 quadrupole couplings lay typically 10% from the measured ones, but small ones can be far off, and in four salts with nearly degenerate d orbitals Fe's Mössbauer splittings were mostly 1.6 to 3 times too large."}, "notes": ["The gradients are for atoms at rest. Vzz is the tensor's principal value of largest size.", "The gradients are those of the magnetic state, whose order, uneven filling of the orbitals or slight distortion can give a site a gradient or an asymmetry that the structure's symmetry forbids. Where it makes a site's atoms differ, the largest is given.", "The remaining notes are on the crystal's structure and ground state.", "r²SCAN puts the magnetic metals Cr, Fe and Co too low in energy beside many of their compounds, so one that has been made can seem unstable, most of all where that element is among its competing phases.", "r²SCAN can give a metal moments that are too large, or that the real one lacks, and can choose the wrong order."], "caution": "The crystal's structure or ground state is in some doubt; see the notes after the results.", "structure": {"cell": {"a": 6.759}, "sites": [["Fe", "16e", 0.6256, 0.6256, 0.6256], ["Rh", "4a", 0, 0, 0], ["Pd", "4c", 0.25, 0.25, 0.25]], "relaxed_in": "r²SCAN", "starting_structure": "a calculated one from the Alexandria database"}, "values": {"sites": {"Fe": {"Vzz_1e21_V_per_m2": -6.63, "asymmetry": 0.0, "Vzz_axis": "along ⟨111⟩"}, "Rh": {"Vzz_1e21_V_per_m2": 0.0}, "Pd": {"Vzz_1e21_V_per_m2": 0.0}}}, "ground_state": {"method": "r²SCAN", "program": "dft", "energy_above_hull_meV_per_atom": 146, "magnetic_order": "ferromagnetic"}, "notes_on_the_results": {"notes": ["Among the atoms of Fe, Vzz lies along 4 different directions.", "By Löwdin's projections, Fe's d orbitals hold 6.72 electrons, and dxy + dx²−y² − (dxz + dyz)/2 − dz² is −0.22, with z along the axis of Vzz. These counts move charge from anions to cations, so they compare only between sites with like neighbours, and to about 0.03 electron. A positive imbalance makes Vzz more positive, but uneven p orbitals, which aren't counted, often outweigh it.", "The remaining notes are on the crystal's structure and ground state.", "The ground state leaves out spin–orbit coupling, which is strong on Rh, and can change or remove the moments, and with them the order and any gap."]}, "run_times": {"this_property": ["r²SCAN single point with electric field gradients, 2 runs (6 atoms, spin-polarised): 58 s (13×13×13 k-mesh) and 1.7 min (17×17×17 k-mesh) on 4 vCPUs (AMD EPYC).", "r²SCAN single point (6 atoms, 11×11×11 k-mesh, spin-polarised): 57 s on 4 vCPUs (AMD EPYC).", "Together these used 15 vCPU-minutes."]}}